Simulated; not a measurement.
{"formula": "Sr2Fe2P2N", "space_group": "C2/m", "property": "magnetic ground state among collinear orders", "method": {"name": "r²SCAN", "program": "dft", "known_error": "On insulators without a U in our tests, it told rightly whether a magnet has a net moment or is an antiferromagnet in 124 of 135, missed measured ordered moments by 0.4 μB on average, and gave an order to 9 of 22 that really have none. Its competing phases and elements may have used one too. Put on one zero, their energies agreed within 0.13 meV per atom in nine of ten, but about one magnetic run in fifty ended in another state."}, "notes": ["The moments are spins alone, and a site's is that within a sphere whose radius is about 0.4 of its atom's shortest bond.", "r²SCAN's large moments can open a gap in a chalcogenide or pnictide of Fe, Co or Ni that is really a metal, as FeSe is, though a real gap may also be over twice as wide."], "caution": "Some of these results are doubtful; see the notes after them.", "structure": {"cell": {"a": 11.197, "b": 3.865, "c": 7.058, "beta": 122.39}, "sites": [["Sr", "4i", 0.4461, 0, 0.698], ["Fe", "4i", 0.1843, 0, 0.069], ["P", "4i", 0.191, 0, 0.7409], ["N", "2a", 0, 0, 0]], "relaxed_in": "r²SCAN", "starting_structure": "a calculated one from the Alexandria database"}, "values": {"magnetic_order": "antiferromagnetic", "kind_of_order_is_decided_in_this_method": true, "net_moment_μB_per_formula_unit": 0.0, "site_moments_μB": {"Fe": [2.63, -2.63]}, "list_of_orders": [{"order": "the ground state's order (spins opposed in half of the Fe–Fe pairs at 2.90 Å, all at 3.70 Å, all at 6.40 Å and all at 6.78 Å)", "energy_meV_per_magnetic_atom": -563}, {"order": "spins opposed in half of the Fe–Fe pairs at 2.90 Å, all at 3.70 Å, all at 6.40 Å and none at 6.78 Å", "energy_meV_per_magnetic_atom": -559}, {"order": "spins opposed in half of the Fe–Fe pairs at 2.90 Å, all at 3.70 Å, none at 6.40 Å and all at 6.78 Å", "energy_meV_per_magnetic_atom": -551}, {"order": "spins opposed in all of the Fe–Fe pairs at 2.90 Å, all at 3.70 Å, all at 6.40 Å and all at 6.78 Å", "energy_meV_per_magnetic_atom": -388}, {"order": "parallel spins", "energy_meV_per_magnetic_atom": 0}]}, "ground_state": {"method": "r²SCAN", "program": "dft", "energy_above_hull_meV_per_atom": 0}, "notes_on_the_results": {"notes": ["By their coarse meshes of k-points, the list's energies can be several meV off.", "Spins are opposed in half of the Fe–Fe pairs at 2.90 Å and in all at 3.70 Å. The pairs that N bridges at over 140° are Fe–N–Fe at 3.70 Å (180°), all opposed.", "This is the lowest state found from 29 collinear starts. The list's distances and energies, per Fe, are from rougher runs with fewer k-points, on one structure close to the final one. With the two compared states relaxed and with the full k-points, this state lies 534 meV per Fe below parallel spins. The list leaves out further states, from −310 up. In the list, the states at −388 and 0 are metals.", "Parallel spins gain 5.6 meV per Fe when they are relaxed from the opposed order's symmetrised structure and larger moments. That shifts atoms by up to 0.08 Å, and the gain includes any tilts or other moves that come with it. The comparison of the orders is with that state.", "In its magnetic order, a distortion shifts atoms by up to 0.02 Å, which is averaged out in the structure that is given."]}}